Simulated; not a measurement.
{"formula": "NaSrCrF6", "space_group": "P2_1/c", "property": "lattice thermal conductivity", "of": {"temperature_K": 300}, "method": {"name": "the phonons' Boltzmann equation with three-phonon, four-phonon and isotope scattering but none by spins, and wave-like tunnelling between branches, on forces from r²SCAN+U", "program": "The DFT code, phono3py 4.13 and FourPhonon 1.3, with our own scripts for the force constants", "known_error": "In our tests near 300 K, some in PBEsol, crystals that were too anharmonic for this method or had imaginary modes came out at 0.3 to 4 times the measured value."}, "notes": ["The forces are those of the ferromagnetic state that was calculated, at 0 K. Heat that the spins carry is left out, and so is their scattering of phonons. That scattering would lower the lattice's part, above all where the spins are disordered. In our test at 300 K, MnF₂, MnO and MnTe, and NiO and Fe₂O₃ with a U, came out at 0.7 to 1.4 times their measured conductivities, but Cr₂O₃ at 3.4 times.", "An element's sites are numbered in the order in which the structure lists them.", "Wavevectors q are in the reciprocal axes of the conventional cell.", "The remaining notes are on the crystal's structure and ground state.", "In our tests on five chlorides and bromides, the gap in r²SCAN with a U was up to 1.5 eV too narrow. We have tested no fluoride, whose gap may be several eV too narrow.", "r²SCAN+U can choose the wrong magnetic order, or give one to a crystal that really has none."], "caution": "Some of these results are doubtful; see the notes after them.", "structure": {"cell": {"a": 5.566, "b": 9.248, "c": 9.6, "beta": 93.34}, "sites": [["Na", "4e", 0.2232, 0.0458, 0.3956], ["Sr", "4e", 0.2648, 0.6728, 0.5106], ["Cr", "4e", 0.2679, 0.0801, 0.7353], ["F", "4e", 0.0326, 0.0225, 0.8621], ["F", "4e", 0.0232, 0.1802, 0.6283], ["F", "4e", 0.1832, 0.5879, 0.124], ["F", "4e", 0.3554, 0.2384, 0.8516], ["F", "4e", 0.4976, 0.6297, 0.8939], ["F", "4e", 0.4946, 0.0257, 0.1517]], "relaxed_in": "r²SCAN+U (U = 1 eV on Cr)", "starting_structure": "a measured one from the Crystallography Open Database"}, "values": {"conductivity_W_per_m_K": null}, "ground_state": {"method": "r²SCAN+U", "program": "dft", "energy_above_hull_meV_per_atom": 0, "magnetic_order": "ferromagnetic", "kind_of_order_is_decided_in_this_method": false}, "notes_on_the_results": {"notes": ["The conductivity isn't settled, since at 300 K the calculated widths of its phonons are on average 23.5% of their frequencies, counting none as over 100%, and we trust this perturbation theory only up to 8%. Without four-phonon scattering, whose calculated rates are unsure once they are so high, the mean width would be 15.6%. The fitted force constants give no imaginary phonon.", "The solution itself came to 0.67 W/(m K), as a mean over directions. That and the figures below may be far off, and count as no values. In our tests, crystals that were too anharmonic mostly came out at 0.4 to 0.9 times their measured conductivities, but CuI at 4 times. The force constants were fitted to the forces in 70 randomly displaced supercells, with Born charges found by perturbation theory with PBEsol+U, on the crystal as relaxed in that, with a U of 2.8 eV on Cr.", "By direction, the solution came to 0.74 W/(m K) along a, 0.60 along b and 0.67 along c.", "The heat capacity is 2.58 MJ/(m³ K). In displacements as large as classical thermal motion's, the cubic forces are 20% of the harmonic ones. The strongest bonds set that figure, which says little of a loosely held atom. Over all the modes, most of which carry little heat, the phonons' widths are on average 23.5% of their frequencies, and would be 15.6% without four-phonon scattering. Four-phonon collisions make 33% of the scattering of those that carry the heat.", "Half of the heat is carried by phonons below 126 cm⁻¹, and nine tenths below 553, in a spectrum that reaches 623 and whose widest gap runs from 352 to 436. Half is carried by free paths of over 0.28 nm, in modes that hold 7.0% of the heat capacity. Half is carried by phonons that are faster than 1.2 km/s, and half by those that live longer than 0.28 ps. These medians follow whichever modes still carry the heat, so more scattering can raise them.", "By frequency, in steps of 100 cm⁻¹ from zero, the shares of the heat are 41, 21, 10, 4, 6 and 15%, with 2% above 600. By branch, counted from the lowest at each wavevector, the first 6 carry 5, 9, 8, 3, 2 and 1%, and the other 102 together 71%.", "These are the 8 modes with the largest shares of the heat on this mesh of 175 wavevectors, each with its number of equivalent wavevectors, its frequency, speed and lifetime, and their joint share: branch 3 at q = (0, 1/5, 0), ×2, 35 cm⁻¹, 4.4 km/s, 1.3 ps, 3.9%; branch 2 at q = (0, 1/5, 0), ×2, 22 cm⁻¹, 2.9 km/s, 2.2 ps, 2.8%; branch 2 at q = (1/7, 1/5, 0), ×4, 32 cm⁻¹, 2.6 km/s, 0.89 ps, 1.8%; branch 1 at q = (0, 1/5, 0), ×2, 17 cm⁻¹, 2.2 km/s, 2.0 ps, 1.5%; branch 4 at q = (1/7, 0, 0), ×2, 44 cm⁻¹, 4.0 km/s, 0.35 ps, 1.1%; branch 5 at q = (1/7, 1/5, 0), ×4, 56 cm⁻¹, 3.6 km/s, 0.25 ps, 1.0%; branch 1 at q = (0, 1/5, 1/5), ×4, 20 cm⁻¹, 2.3 km/s, 0.64 ps, 0.9%; branch 2 at q = (1/7, 1/5, −1/5), ×4, 33 cm⁻¹, 2.5 km/s, 0.52 ps, 0.8%. The modes nearest Γ also stand for the longer waves that the mesh misses, so their shares, and those of the lowest frequencies, depend on the mesh. The four-phonon rates are sampled at random, so the lifetime and share of a mode that is scattered mostly that way can be far off.", "It would be 13% higher without four-phonon scattering, the same with one isotope of each element, and the same by relaxation times, which treat every collision as resisting the flow. Tunnelling between modes gives 84% of it, or 0.56 W/(m K), which is left out of the shares of the heat above. In grains of 100 nm, whose walls scatter every phonon, it is 0.67 W/(m K), or 100% as much. That includes 0.56 W/(m K) of tunnelling, which was calculated again with the walls' scattering added to the modes' widths. Of the heat in those grains, tunnelling aside, half is carried below 127 cm⁻¹ and nine tenths below 554, and the lowest three branches carry 22%. With tunnelling, the conductivity within such a grain is 0.74 W/(m K) along a, 0.60 along b and 0.67 along c. Tunnelling isn't calculated again for the mean values without four-phonon scattering and with one isotope of each element, but is held at 0.56 W/(m K).", "By the fitted force constants, the lowest optical mode at Γ is 39 cm⁻¹, with 59% of its kinetic energy on F (32% on F2) and 31% on Na; and the lowest mode of the waves that double the cell, at q = (0, 0, 1/2), is 23 cm⁻¹, with 69% of its kinetic energy on F (32% on F2 and 14% on F5), 16% on Na and 12% on Sr. Under 40 cm⁻¹ the fit can be off by tens of cm⁻¹, and can hide a weak instability. A mode can be low because its atoms are heavy, so these shares needn't show which atom is held most loosely.", "At 300 K its phonons are strongly damped. Heat then also shifts their frequencies, which is left out, and can change the value by a third or more.", "In its harmonic spectrum, by frozen waves, a mode at Γ or on the zone's boundary is too soft, beside the calculation's noise, to be sure of its frequency or that it's real.", "The remaining notes are on the crystal's structure and ground state.", "The magnetic order is undecided, since the lowest states are too close to rank with confidence.", "The gap depends on the order: in r²SCAN+U and on the same k-points, another state, with opposed spins and no net moment, has a gap that is 0.08 eV wider."]}, "run_times": {"this_property": ["Drawing of randomly displaced supercells: 4 s on 4 vCPUs (Intel Xeon).", "r²SCAN+U single point, 74 runs (spin-polarised): from 21 s (180 atoms, 1 k-point) to 2.1 min (180 atoms, 4 k-points) on 16 vCPUs, summing to 71 min.", "PBEsol+U single point, 2 runs (36 atoms, spin-polarised): 16 s (24 k-points) and 35 s (90 k-points) on 16 vCPUs (AMD EPYC).", "PBEsol+U relaxation (36 atoms, 24 k-points, spin-polarised, 5 steps): 19 s on 16 vCPUs (AMD EPYC).", "PBEsol+U single point with band energies, 2 runs (36 atoms, 90 k-points, spin-polarised): 48 s (bands at 26 k-points) and 76 s (bands at 79 k-points) on 16 vCPUs (AMD EPYC).", "PBEsol+U DFPT permittivity and Born charges with their ground state (36 atoms, 24 k-points, further k-points of its own for the field's response, spin-polarised): 2.5 min on 16 vCPUs (Intel Xeon).", "phono3py and FourPhonon, phonon Boltzmann transport with three-phonon scattering and randomly sampled four-phonon processes, after a fit of force constants to given forces (36 atoms, 175 three-phonon q-points): 15 min on 16 vCPUs (Intel Xeon).", "Together these used 25 vCPU-hours."]}}